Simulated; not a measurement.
{"formula": "La2Ir4ZnSb3", "space_group": "P-4m2", "property": "optical response and colour of a metal", "method": {"name": "r²SCAN", "program": "dft", "known_error": "In our tests on 21 metals, its reflectance near 633 nm missed the measured one by 4 percentage points in the median, but by 19 to 28 in copper, TiN and AuAl₂, and in an earlier test by 38 in VN."}, "notes": ["The spectrum is that of independent particles, without local fields or spin–orbit coupling. The free electrons' damping isn't calculated, but taken as 0.1 eV. The transitions between bands are smeared by 0.1 eV, and their lifetimes, which would smooth peaks and dips, are left out.", "A reflectance is a flat surface's at normal incidence, and the colour is that of its mirror reflection in daylight. They and ε are means over polarisations. The film is free-standing and has that mean ε, and the sunlight is AM1.5G. The sphere is far smaller than the wavelength, and a value for a range is a mean over photon energy.", "r²SCAN misplaces the f levels of La, so the transitions from or to them are unreliable.", "The lowest plasmon is taken as the first energy at which ε₁ rises through zero with an ε₂ under 2, or under 5 if that zero is sharp. The strongest peak of energy loss can lie far higher. Over 8 eV ε₁ often grazes zero, so the plasmon can be many eV wide, and another zero could have counted. Its energy hasn't been tested against measurement."], "structure": {"cell": {"a": 4.379, "c": 10.915}, "sites": [["La", "2g", 0, 0.5, 0.2599], ["Ir", "1a", 0, 0, 0], ["Ir", "1b", 0.5, 0.5, 0], ["Ir", "2g", 0, 0.5, 0.6293], ["Zn", "1c", 0.5, 0.5, 0.5], ["Sb", "1d", 0, 0, 0.5], ["Sb", "2g", 0, 0.5, 0.8639]], "relaxed_in": "r²SCAN", "starting_structure": "a calculated one from the Alexandria database"}, "values": {"unscreened_plasma_energy_of_free_electrons_eV": 3.13, "least_unscreened_plasma_energy_over_polarisations_eV": 2.14, "polarisation_of_plasmon_and_onset": "across c", "lowest_plasmon_eV": 15.42, "interband_onset_eV": null, "reflectance_percent": {"450 nm": 46, "550 nm": 44, "633 nm": 46, "650 nm": 46}, "permittivity_at_633_nm": {"ε1": 4.6, "ε2": 16}, "interband_ε2": {"0.5 eV": 35, "0.75 eV": 31, "1 eV": 24, "1.25 eV": 23, "1.5 eV": 21, "2 eV": 16, "3 eV": 12, "5 eV": 8.9}, "colour_CIELAB": {"L*": 73, "a*": 2, "b*": -1, "C*": 2}, "sunlight_absorbed_by_an_opaque_piece_percent": 50, "daylight_through_a_10_nm_film_percent": 29, "width_of_hyperbolic_range_eV": 0.0, "absorption_of_a_small_sphere_in_water_um2_per_um3": {"400 to 700 nm": 15, "700 to 1350 nm": 6.1}, "mean_interband_ε2_from_800_to_2500_nm": 26}, "ground_state": {"method": "r²SCAN", "program": "dft", "energy_above_hull_meV_per_atom": 13, "magnetic_order": "none"}, "notes_on_the_results": {"notes": ["The free electrons' plasma energy is 3.13 eV (3.5 across c and 2.1 along c). The plasmon is given for light polarised across c, where the crystal conducts best. That polarisation's ε₁ first rises through zero at 0.93 eV, but with an ε₂ of 20 that is too damped to count as a plasmon. The lowest zero that is sharp, or has little loss, is the plasmon at 15.42 eV.", "For light polarised across c, the ε₂ of the transitions between bands is already over 1 at 0.3 eV, the lowest energy that is looked at, so no onset is given. A clear window, in which it stays under 1 just above the plasmon, is looked for only where the plasmon lies under 5 eV.", "The absorption of a small sphere of it in water has no strong, clear peak between 0.5 and 5 eV, but rises to 47 μm² per μm³ by 5 eV. The sphere's plasmon needs ε₁ near −3.5 and a small ε₂.", "From 5.01 eV to 5.88 eV, ε₁ is negative for one polarisation and positive for another, and that is the widest of several such stretches. But to count as hyperbolic it has to be larger in size than ε₂ in both, and no such range is 0.05 eV wide. Within that stretch it comes nearest at 5.17 eV, where ε is 1.1 + 8.6i across c and −1.2 + 9.0i along c."]}, "run_times": {"this_property": ["r²SCAN single point with independent-particle optics (10 atoms, 294 k-points, 147-point k-mesh for the optics, 180 bands, k·p interpolation between the k-points): 2.0 min on 4 vCPUs (AMD EPYC)."]}}